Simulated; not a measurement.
{"formula": "LiMg4Os2H13", "space_group": "P6_3/mmc", "property": "elastic stiffness", "method": {"name": "r²SCAN, from the stresses under strains of about 1% with the atoms relaxed, at 0 K", "program": "dft", "known_error": "In our tests of r²SCAN on semiconductors and insulators without moments, the bulk modulus was typically 6% from the measured one (167 crystals), and the shear modulus 4%, mostly too high (57)."}, "notes": ["The constants are the independent ones, in Voigt's notation, with x along a and y in the plane of a and b.", "The first three moduli are a polycrystal's, as Hill's means of Reuss's and Voigt's bounds, and they give the sound speeds and the Debye temperature. The hydrostatic bulk modulus is a single crystal's, in the limit of zero pressure. The minimum conductivity is Cahill's estimate of what vibrations alone would carry in the same solid fully disordered, at high temperature, and isn't the crystal's.", "An elastically stable crystal can still have unstable vibrations.", "The values leave out spin–orbit coupling.", "The remaining notes are on the crystal's structure and ground state.", "The gap in r²SCAN is typically 20 to 30% too narrow, by our tests.", "With spin–orbit coupling a gap in r²SCAN is usually too narrow, so it needn't be nearer the real one than the gap without."], "structure": {"cell": {"a": 4.696, "c": 18.359}, "sites": [["Li", "2c", "1/3", "2/3", 0.25], ["Mg", "4e", 0, 0, 0.1493], ["Mg", "4f", "1/3", "2/3", 0.5525], ["Os", "4f", "1/3", "2/3", 0.1046], ["H", "2b", 0, 0, 0.25], ["H", "12k", 0.1648, 0.3296, 0.0514], ["H", "12k", 0.4992, 0.9984, 0.1604]], "relaxed_in": "r²SCAN", "starting_structure": "a calculated one from the Materials Project"}, "values": {"bulk_modulus_GPa": 68.4, "shear_modulus_GPa": 47.7, "young_modulus_GPa": 116, "poisson_ratio": 0.22, "elastically_stable": true, "elastic_constants_GPa": {"C11": 141, "C12": 34.7, "C13": 34.4, "C33": 127, "C44": 42.2}, "density_g_per_cm3": 4.71, "hydrostatic_bulk_modulus_GPa": 68.4, "bulk_modulus_bounds_GPa": [68.4, 68.5], "shear_modulus_bounds_GPa": [47.4, 47.9], "universal_anisotropy_index": 0.06, "bulk_over_shear_modulus": 1.44, "young_moduli_along_x_y_z_GPa": [127, 127, 114], "linear_compressibilities_along_x_y_z_per_TPa": [4.63, 4.63, 5.36], "longitudinal_sound_speed_km_per_s": 5.29, "transverse_sound_speed_km_per_s": 3.18, "mean_sound_speed_km_per_s": 3.52, "debye_temperature_K": 508, "minimum_lattice_thermal_conductivity_W_per_m_K": 1.5}, "ground_state": {"method": "r²SCAN", "program": "dft", "energy_above_hull_meV_per_atom": 0, "magnetic_order": "none"}, "run_times": {"this_property": ["r²SCAN relaxation in a fixed cell for the elastic constants, 5 runs (40 atoms, 72 k-points): from 8 s (1 step) to 26 s (6 steps) on 16 vCPUs (AMD EPYC), summing to 86 s."]}}